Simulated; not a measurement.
{"subject": "InGaZnO₄ with Lu on 25% of the Zn sites (3.1×10²¹ cm⁻³)", "series": ["Dopants on 25% of the Zn sites of InGaZnO₄ (3.1×10²¹ cm⁻³)", "Lu on Zn in InGaZnO₄"], "host": {"name": "InGaZnO₄", "space_group": "R3m", "conventional_vectors_ang": {"a": [-1.655, 2.867, 0.0], "b": [3.311, 0.0, 0.0], "c": [0.0, 0.0, -25.765]}, "about": "Its lattice was relaxed beforehand in our DFT code, with r²SCAN. It's a crystal with its Ga and Zn in separate layers. Real IGZO has those mixed, and in transistors is mostly amorphous.", "conduction_edge_at": "Γ", "valence_edge_at": "0.33 of the way from Γ to Z"}, "cell": {"about": "One neutral dopant in a periodic cell with the undoped lattice, so the dopants form an ordered array, all of them substitutional, with no pairs, clusters or compensating defects. It doesn't show whether so much can be dissolved, or how much of it would be active in a real sample. In particular, one neutral dopant can't form a negative DX centre by taking another's electron.", "formula": "Zn3In4Ga4O16Lu", "nearest_dopants_apart_ang": 6.6, "vectors_ang": [[-3.311, 5.734, 0.0], [6.621, 0.0, 0.0], [0.0, -3.823, -8.588]]}, "structure": {"method": "r²SCAN in VASP 6.6.1 (our patched build), on a k-mesh of 4×4×4, shifted off Γ, with our own optimiser. PBEsol first relaxed 6 starts with no symmetry in a cell of 63 atoms: the dopant on its site, with its neighbours moved out or in, with a bond broken in either of two ways, and shaken. r²SCAN then relaxed the lowest few there, each with the symmetry that it nearly had, and the best once more with no symmetry and a bond stretched. The lowest, and up to three others that might be lower at this concentration, were then relaxed in this cell. A form with less symmetry is taken only if it's lower by about 0.03 eV. In r²SCAN, a dopant whose valence differs from the replaced atom's began with a moment, and unless one is given lost it, or was lower without it. A hybrid's own relaxation, which wasn't run, might trap a carrier that this leaves free.", "site": "Zn site, beside 4 O", "point_group": "3m", "keeps_the_site's_symmetry": true, "dopant's_move_ang": 0.04, "bonds_ang": ["O 2.067", "O 2.067", "O 2.067", "O 2.071"], "the_replaced_atom's_bonds_ang": ["O 1.969", "O 1.993", "O 1.993", "O 1.993"], "atoms_near_the_dopant_ang": ["Lu 0.000 0.000 0.000", "O 1.729 -0.998 0.538", "O -1.729 -0.998 0.538", "O 0.000 1.996 0.538", "O 0.000 0.000 -2.071", "O 0.000 0.000 2.351", "Ga 1.677 -0.968 2.551", "Ga -1.677 -0.968 2.551", "Ga 0.000 1.936 2.551"]}, "lattice_strain": {"method": "r²SCAN in VASP 6.6.1 (our patched build): the doped cell's stress, less the undoped cell's and corrected for the plane waves' cutoff and the forces left on its atoms, over the host's stiffness. This is the strain that would free the cell, to first order, averaged over the dopant's orientations. It includes the free carriers' own effect. The bands below are at the undoped lattice, and the gap's further change is the undoped host's under this strain, in r²SCAN.", "known_error": "Against measured lattices, for 17 dopants in Si, Ge, diamond, GaAs, GaSb and two oxides, the median error in the strain over the dopants' density was 0.25 Å³, or 9%, with every sign right, which passed our check. In those oxides, Nb's in SrTiO₃ was 1% too large, and Sn's in In₂O₃ 37% too small. It has no layered host.", "mean_linear_strain_percent": 1.207, "by_axis_percent": {"across c": 0.947, "along c": 1.728}, "linear_strain_over_the_dopants'_density_ang3": 3.94, "gap's_further_change_eV": -0.153}, "bands": {"method": "Each method is a self-consistent run in VASP 6.6.1 (our patched build) on the structure above, with a Gaussian smearing of 0.08 eV and no spin–orbit coupling. Our own script unfolds its orbitals by projecting them on the host's Bloch states. A doped cell's band edge is where most of the weight of the host's edge state has gone, so the dopant's own states may lie in the gap beyond it. Where the dopant splits degenerate states, an edge or valley is the mean of those that fold onto one k-point of the cell. Changes are from the same cell with no dopant, and an edge's own shift is against the mean potential at the cores of the host's atoms beyond the dopant's neighbours. A share on an atom is that of the weight within all the atoms' spheres. Carriers count as free where over half of their orbital (or 35%, if that gives a whole number of them) lies on the host's few states nearest the edge, or nearly all on its nearest dozen, and the edge itself holds some. Two filled orbitals that share one such state evenly count as one. The plane waves reach 430 eV, with the PAW files Ga_d_GW, In_d_GW, Lu_3, O_GW and Zn_GW. The undoped host's Fermi surface for that many carriers comes from fine k-meshes of its primitive cell, in the same method, at 0 K, and gives the rigid bands' values. The unfolded band's shift and slope at 2 pairs of k-points then give the values with the dopant, and those with the same carriers in a uniform background in its place. Those points lie away from the array's Bragg planes, on HSE06's surface for the nearest of 0.5, 1, 2 or 3 carriers in the cell. An ordered array also slows an orbital just by mixing in the host's states that it folds nearby, as a random alloy wouldn't. So the slope is divided by that which the same mixture of up to 14 of the nearest would have in the rigid bands. The Fermi level and the edges keep the array's repulsion between those states, except among nearly level ones, whose mean is taken. The optical mass is ne²/ε₀ωp², with ωp unscreened, so a measured plasma edge lies lower by about √ε∞. It has no enhancement by phonons. None of these functionals has the carriers' dynamical screening, which narrows a real doped crystal's gap, and only the hybrid has part of their exchange. The absorption edge is the lowest vertical transition that the carriers don't block, whether or not it's allowed, with no excitons or band tails. The band that holds no carriers is taken to shift as its edge does. The array folds host states near the conduction edge onto each other, and the dopant's self-consistent potential mixes them. The scattering potential is the root-mean-square matrix element between those that first become nearly level, about 2.69 eV from the edge and 1.12 Å⁻¹ apart, times the cell's volume. Where a second band is nearly level at the same wavevector, the mean includes the element with it too, which may be zero by symmetry. In the Born approximation the rate of scattering between them goes as its square. It isn't a mobility, and says nothing of scattering between other states. It's left out where the dopant mixes them strongly with further levels.", "known_error": "The masses missed our check against measured plasma energies: for 10 pairs of host and dopant, HSE06's median error was 32%, and the meta-GGAs' 19 to 34%. In HSE06, Mo in In₂O₃ got no mass, and counts as a miss. P in Ge was within 1%, Sn in In₂O₃ about 10% too light, C in GaAs 45% too heavy, and Nb in SrTiO₃ 65% too light. Two labs' masses for Al in ZnO themselves differ by a factor of 1.8. The rise of the absorption edge, or of the Fermi level over the valence edge, missed our check: for 10 donors in oxides and GaN, HSE06's was always above the measured one, by a median of 0.24 eV, or 82%, and the meta-GGAs' by 0.23 to 0.29 eV. It had the right order in 39 of the 41 pairs of one lab's samples that differ by over 0.05 eV. The gap's narrowing by carriers missed our check: for Si in β-Ga₂O₃ and Zn in GaAs, HSE06 gave only about 12% of that inferred from measurements, and the meta-GGAs about 5%. In our tests on F in ZnO and Al in Si, a cutoff of 620 eV with finer grids moved the meta-GGAs' change of gap, Fermi level and mass by at most 1%. For Al in 54 atoms of Si, a finer k-mesh moved HSE06's by 3%, 1% and under 1%. The array's shape matters. For 147 dopants in two shapes of cell, scaled to one concentration, r²SCAN's change of gap differed by a median of 0.012 eV (28% of it), and for one in ten by over 0.04 eV, or more than its own size. Between two shapes of cell, for 120 donors and acceptors in r²SCAN, the dopant's effect on the Fermi level differed by a median of 0.006 eV (2% of its depth), and for one in ten by over 0.04 eV (9%). Its effect on the mass differed by under 4% of the mass for nine in ten. ", "HSE06, a screened hybrid": {"k_mesh": "3×3×3, through Γ", "spin": "It was run without spin.", "outcome": "Each dopant gives 1 free electron to the host's conduction band, or 3.1×10²¹ cm⁻³.", "undoped_gap_eV": 2.996, "conduction_edge": {"shift_eV": -0.294, "weight_kept_percent": 98, "on_the_dopant_percent": 3.1}, "valence_edge": {"note": "It isn't well defined, since the dopant spreads its weight over levels that lie well apart.", "split_between": [{"shift_eV": -0.904, "weight_percent": 26}, {"shift_eV": -0.735, "weight_percent": 14}, {"shift_eV": -0.359, "weight_percent": 28}]}, "free_electrons": {"with_the_dopant": {"fermi_level_above_the_conduction_edge_eV": 2.074, "optical_mass_in_electron_masses": 0.608, "unscreened_plasma_energy_eV": 2.64}, "undoped_in_a_uniform_background": {"gap_change_eV": -0.244, "fermi_level_above_the_conduction_edge_eV": 2.116, "absorption_edge's_rise_eV": 1.874, "optical_mass_in_electron_masses": 0.607, "unscreened_plasma_energy_eV": 2.64}, "undoped_with_rigid_bands": {"fermi_level_above_the_conduction_edge_eV": 2.006, "absorption_edge's_rise_eV": 2.008, "optical_mass_in_electron_masses": 0.634, "optical_mass_by_axis": {"across c": 0.532}, "unscreened_plasma_energy_eV": 2.58, "states_at_the_fermi_level_per_eV_cm3": 3.2e+21}}, "band_at_the_fermi_surface": {"slope_over_the_undoped_band's": 1.04, "at_each_pair_of_k_points": [1.04, 1.04], "with_only_the_seven_nearest_put_down_to_the_array": 1.04, "with_the_array's_own_slowing": 1.03, "weight_kept_percent": 97, "on_the_dopant_percent": 2.2, "mostly_in_its_shell": "s", "on_the_replaced_atom_when_undoped_percent": 2.0}, "scattering_potential_for_electrons_eV_ang3": 24.0}, "r²SCAN, a meta-GGA": {"k_mesh": "6×6×6, shifted off Γ", "spin": "It was run without spin.", "outcome": "Each dopant gives 1 free electron to the host's conduction band, or 3.1×10²¹ cm⁻³.", "undoped_gap_eV": 1.748, "conduction_edge": {"shift_eV": -0.026, "weight_kept_percent": 98, "on_the_dopant_percent": 3.0}, "valence_edge": {"note": "It isn't well defined, since the dopant spreads its weight over levels that lie well apart.", "split_between": [{"shift_eV": -0.999, "weight_percent": 8}, {"shift_eV": -0.886, "weight_percent": 21}, {"shift_eV": -0.459, "weight_percent": 45}]}, "free_electrons": {"with_the_dopant": {"fermi_level_above_the_conduction_edge_eV": 1.948, "optical_mass_in_electron_masses": 0.653, "unscreened_plasma_energy_eV": 2.55}, "undoped_in_a_uniform_background": {"gap_change_eV": -0.003, "fermi_level_above_the_conduction_edge_eV": 1.997, "absorption_edge's_rise_eV": 1.996, "optical_mass_in_electron_masses": 0.653, "unscreened_plasma_energy_eV": 2.55}, "undoped_with_rigid_bands": {"fermi_level_above_the_conduction_edge_eV": 1.979, "absorption_edge's_rise_eV": 1.981, "optical_mass_in_electron_masses": 0.655, "optical_mass_by_axis": {"across c": 0.56}, "unscreened_plasma_energy_eV": 2.54, "states_at_the_fermi_level_per_eV_cm3": 3.4e+21}}, "band_at_the_fermi_surface": {"slope_over_the_undoped_band's": 1.0, "at_each_pair_of_k_points": [1.0, 1.0], "with_only_the_seven_nearest_put_down_to_the_array": 1.0, "with_the_array's_own_slowing": 1.0, "weight_kept_percent": 97, "on_the_dopant_percent": 2.0, "mostly_in_its_shell": "s", "on_the_replaced_atom_when_undoped_percent": 1.9}, "scattering_potential_for_electrons_eV_ang3": 22.0}, "TASK, a meta-GGA made for band gaps": {"k_mesh": "6×6×6, shifted off Γ", "spin": "It was run without spin.", "outcome": "Each dopant gives 1 free electron to the host's conduction band, or 3.1×10²¹ cm⁻³.", "undoped_gap_eV": 2.669, "gap_change_eV": 0.408, "conduction_edge": {"shift_eV": -0.112, "weight_kept_percent": 98, "on_the_dopant_percent": 2.7}, "valence_edge": {"shift_eV": -0.52, "weight_kept_percent": 51, "on_the_dopant_percent": 1.1, "split_between": [{"shift_eV": -1.004, "weight_percent": 21}, {"shift_eV": -0.52, "weight_percent": 51}]}, "free_electrons": {"with_the_dopant": {"fermi_level_above_the_conduction_edge_eV": 1.89, "fermi_level_above_the_valence_edge_eV": 4.967, "absorption_edge's_rise_eV": 2.3, "optical_mass_in_electron_masses": 0.647, "unscreened_plasma_energy_eV": 2.56}, "undoped_in_a_uniform_background": {"gap_change_eV": -0.074, "fermi_level_above_the_conduction_edge_eV": 1.933, "absorption_edge's_rise_eV": 1.862, "optical_mass_in_electron_masses": 0.646, "unscreened_plasma_energy_eV": 2.56}, "undoped_with_rigid_bands": {"fermi_level_above_the_conduction_edge_eV": 1.899, "absorption_edge's_rise_eV": 1.901, "optical_mass_in_electron_masses": 0.652, "optical_mass_by_axis": {"across c": 0.548}, "unscreened_plasma_energy_eV": 2.55, "states_at_the_fermi_level_per_eV_cm3": 3.3e+21}}, "band_at_the_fermi_surface": {"slope_over_the_undoped_band's": 1.01, "at_each_pair_of_k_points": [1.01, 1.01], "with_only_the_seven_nearest_put_down_to_the_array": 1.0, "with_the_array's_own_slowing": 1.0, "weight_kept_percent": 97, "on_the_dopant_percent": 1.9, "mostly_in_its_shell": "s", "on_the_replaced_atom_when_undoped_percent": 1.9}, "scattering_potential_for_electrons_eV_ang3": 23.0}, "LAK, a meta-GGA made for gaps and bonding": {"k_mesh": "6×6×6, shifted off Γ", "spin": "It was run without spin.", "outcome": "Each dopant gives 1 free electron to the host's conduction band, or 3.1×10²¹ cm⁻³.", "undoped_gap_eV": 1.981, "conduction_edge": {"shift_eV": -0.001, "weight_kept_percent": 98, "on_the_dopant_percent": 3.2}, "valence_edge": {"note": "It isn't well defined, since the dopant spreads its weight over levels that lie well apart.", "split_between": [{"shift_eV": -0.93, "weight_percent": 21}, {"shift_eV": -0.477, "weight_percent": 48}]}, "free_electrons": {"with_the_dopant": {"fermi_level_above_the_conduction_edge_eV": 1.917, "optical_mass_in_electron_masses": 0.641, "unscreened_plasma_energy_eV": 2.57}, "undoped_in_a_uniform_background": {"gap_change_eV": 0.034, "fermi_level_above_the_conduction_edge_eV": 1.961, "absorption_edge's_rise_eV": 1.998, "optical_mass_in_electron_masses": 0.641, "unscreened_plasma_energy_eV": 2.57}, "undoped_with_rigid_bands": {"fermi_level_above_the_conduction_edge_eV": 1.952, "absorption_edge's_rise_eV": 1.954, "optical_mass_in_electron_masses": 0.642, "optical_mass_by_axis": {"across c": 0.554}, "unscreened_plasma_energy_eV": 2.57, "states_at_the_fermi_level_per_eV_cm3": 3.4e+21}}, "band_at_the_fermi_surface": {"slope_over_the_undoped_band's": 1.0, "at_each_pair_of_k_points": [1.0, 1.0], "with_only_the_seven_nearest_put_down_to_the_array": 1.0, "with_the_array's_own_slowing": 0.99, "weight_kept_percent": 97, "on_the_dopant_percent": 2.2, "mostly_in_its_shell": "s", "on_the_replaced_atom_when_undoped_percent": 2.0}, "scattering_potential_for_electrons_eV_ang3": 21.0}}, "run_times": ["PBEsol relaxation of a doped cell in VASP, 6 runs (63 atoms): 344 to 590 s each on 8 vCPUs (AMD EPYC).", "r²SCAN relaxation of a doped cell in VASP, 2 runs (63 atoms): 2,144 to 2,930 s each on 32 vCPUs (AMD EPYC, Intel Xeon).", "r²SCAN relaxation of a doped cell in VASP (28 atoms): 1,152 s on 8 vCPUs (AMD EPYC).", "r²SCAN bands of the doped cell in VASP (28 atoms): 604 s on 16 vCPUs (AMD EPYC).", "r²SCAN stress of the doped cell in VASP (28 atoms): 679 s on 16 vCPUs (AMD EPYC).", "r²SCAN stress of the undoped cell in VASP (28 atoms): 1,023 s on 16 vCPUs (AMD EPYC).", "r²SCAN bands of the undoped cell in VASP (28 atoms): 681 s on 16 vCPUs (AMD EPYC).", "r²SCAN bands of the undoped cell with carriers in a uniform background in VASP (28 atoms): 618 s on 16 vCPUs (AMD EPYC).", "TASK bands of the doped cell in VASP (28 atoms): 427 s on 16 vCPUs (AMD EPYC).", "TASK bands of the undoped cell in VASP (28 atoms): 800 s on 16 vCPUs (Intel Xeon).", "TASK bands of the undoped cell with carriers in a uniform background in VASP (28 atoms): 610 s on 16 vCPUs (AMD EPYC).", "LAK bands of the doped cell in VASP (28 atoms): 467 s on 16 vCPUs (Intel Xeon).", "LAK bands of the undoped cell in VASP (28 atoms): 643 s on 16 vCPUs (AMD EPYC).", "LAK bands of the undoped cell with carriers in a uniform background in VASP (28 atoms): 654 s on 16 vCPUs (AMD EPYC).", "HSE06 bands of the doped cell in VASP (28 atoms): 2,424 s on 32 vCPUs (AMD EPYC).", "HSE06 bands of the undoped cell in VASP (28 atoms): 2,366 s on 32 vCPUs (AMD EPYC).", "HSE06 bands of the undoped cell with carriers in a uniform background in VASP (28 atoms): 2,464 s on 32 vCPUs (AMD EPYC)."]}